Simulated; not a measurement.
{"formula": "Cs2ZrAs2", "space_group": "Ibam", "property": "band gap", "method": {"name": "HSE06, without phonons or spin–orbit coupling, but for the values that name the coupling", "program": "dft", "known_error": "In our tests on 150 semiconductors to which it gave 1 to 4 eV, HSE06 missed the measured gap by 0.3 eV on average, and was up to about 1 eV too narrow in ionic ones."}, "notes": ["Coordinates of k are in the reciprocal axes of the conventional cell."], "structure": {"cell": {"a": 7.859, "b": 14.471, "c": 6.957}, "sites": [["Cs", "8j", 0.1386, 0.3457, 0], ["Zr", "4a", 0, 0, 0.25], ["As", "8j", 0.1769, 0.0951, 0]], "relaxed_in": "r²SCAN+rVV10", "starting_structure": "a calculated one from the Alexandria database"}, "values": {"band_gap_eV": 1.16, "gap_type": "direct", "valence_top_at": "zone-boundary point k = (0, 1, 0)", "conduction_bottom_at": "zone-boundary point k = (0, 1, 0)", "least_direct_gap_eV": 1.16, "band_gap_with_spin_orbit_eV": 1.16}, "ground_state": {"method": "r²SCAN+rVV10", "program": "dft", "energy_above_hull_meV_per_atom": 0, "band_gap_eV": 0.87, "magnetic_order": "none"}, "notes_on_the_results": {"notes": ["Spin–orbit coupling doesn't change the gap in r²SCAN on this structure, and so is taken not to change HSE06's."]}, "run_times": {"this_property": ["HSE06 single point with band energies (10 atoms, 48 k-points, bands at 4 k-points): 27 s on 16 vCPUs (AMD EPYC).", "r²SCAN single point, 2 runs (10 atoms): 10 s (32 k-points) and 14 s (120 k-points) on 4 vCPUs (AMD EPYC).", "r²SCAN single point with band energies (10 atoms, 72 k-points, bands at 76 k-points): 8 s on 16 vCPUs (AMD EPYC).", "r²SCAN single point with band energies (10 atoms, 72 k-points, bands at 11 k-points): 14 s on 4 vCPUs (AMD EPYC).", "r²SCAN+SOC single point with band energies (10 atoms, 48 k-points, with a search for the band edges over many further k-points): 11 s on 16 vCPUs (AMD EPYC).", "Together these used 15 vCPU-minutes.", "Of these, the runs added for a study of the band edges with spin–orbit coupling (methods run: r²SCAN, r²SCAN+SOC) used 7.6 vCPU-minutes.", "A calculation may also rest on runs that weren't added for it."]}}